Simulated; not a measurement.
{"formula": "La2Y", "space_group": "Pnma", "property": "electric field gradients and quadrupole couplings", "method": {"name": "r²SCAN", "program": "dft", "known_error": "These runs use the DFT code's usual PAW data, as the ground state did."}, "notes": ["The gradients are for atoms at rest. Vzz is the tensor's principal value of largest size. A coupling is the size of eQVzz/h, for the isotope's tabulated quadrupole moment Q (Stone, IAEA, INDC(NDS)-0833, 2021). A site's number counts its element's sites in the structure's order.", "The gradients are those of the magnetic state, whose order, uneven filling of the orbitals or slight distortion can give a site a gradient or an asymmetry that the structure's symmetry forbids. Where it makes a site's atoms differ, the largest is given. An NQR line leaves out the hyperfine field of that order, which would split it.", "The remaining notes are on the crystal's structure and ground state.", "r²SCAN can give a metal moments that are too large, or that the real one lacks, and can choose the wrong order."], "caution": "Some of these results are doubtful; see the notes after them.", "values": {"sites": {"La1": {"Vzz_1e21_V_per_m2": 6.23, "asymmetry": 0.27, "Vzz_axis": "at 54° to its shortest bond (to Y)", "isotope": "139La", "quadrupole_coupling_size_MHz": 31.0, "highest_NQR_line_MHz": 6.6}, "La2": {"Vzz_1e21_V_per_m2": -3.69, "asymmetry": 1.0, "isotope": "139La", "quadrupole_coupling_size_MHz": 18.4, "highest_NQR_line_MHz": 3.51}, "Y": {"Vzz_1e21_V_per_m2": 1.3, "asymmetry": 0.79}}}, "structure": {"cell": {"a": 7.449, "b": 5.29, "c": 11.306}, "sites": [["La", "4c", 0.1247, 0.25, 0.2494], ["La", "4c", 0.1236, 0.25, 0.5838], ["Y", "4c", 0.1237, 0.25, 0.9222]], "relaxed_in": "r²SCAN", "starting_structure": "a calculated one from the Alexandria database"}, "ground_state": {"method": "r²SCAN", "program": "dft", "energy_above_hull_meV_per_atom": null, "magnetic_order": "antiferromagnetic"}, "notes_on_the_results": {"notes": ["At Y, a coarser mesh of k-points may change the gradient by up to a quarter, or by 0.04 × 10²¹ V/m² where it is small.", "Where the asymmetry is near 1, Vzz's sign and axis say little.", "The remaining notes are on the crystal's structure and ground state.", "In its magnetic order, a distortion shifts atoms by up to 0.01 Å, which is averaged out in the structure that is given.", "We don't give the energy above the hull, which is in doubt."]}, "run_times": {"this_property": ["r²SCAN single point with electric field gradients (24 atoms, 210 k-points, spin-polarised): 7.7 min on 16 vCPUs (Intel Xeon).", "r²SCAN single point with electric field gradients on a coarser k-mesh as a check (24 atoms, 120 k-points, spin-polarised): 4.2 min on 16 vCPUs (Intel Xeon).", "Together these used 3.2 vCPU-hours."]}}